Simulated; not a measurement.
{"formula": "TlRa2Cu2CmO7", "space_group": "Pmm2", "property": "relaxed structure and formation energy", "method": {"name": "r²SCAN+U (U = 3 eV on Cu)", "program": "dft", "known_error": "On oxides, oxysalts and halides of mono- and divalent Cu in our tests, each left out of the fit of its elements' energies, it missed measured formation enthalpies by 0.02 eV per atom on average."}, "notes": ["DFT took every step of the relaxation. No distortion of lower symmetry was looked for, except any that an order of spins or orbitals brings, so the crystal may be unstable against one.", "The values with spin–orbit coupling rest on a further run, with no atom moved and the spins started along c. All the others leave it out. With Pa to Cm we haven't tested the coupling's effect on the formation energy against measurement, and it can differ much between functionals and between programs.", "The hull is built from a list of measured and predicted phases of these elements, in the same method. Most of those were relaxed by a learned potential and then loosely by DFT, which in a few left the potential's cell as it was.", "The energies of the metals with a U, and of O₂, F₂ and Cl₂, each have a shift that is fitted to measured formation enthalpies.", "The density takes Cm's mass number as 247.", "A label such as O1 counts that element's sites, in the structure's order.", "Our list of phases has no other structure of this formula, so none was compared.", "Nearly all the compounds of Cm and Ra from which the hull is built are copies of like elements' compounds, so a missing competing phase is likelier than usual.", "Radium and curium have no stable isotopes, so this crystal is radioactive.", "Its gap is called direct or indirect in the zone of the magnetic cell, which is twice as large as the crystal's primitive cell and folds its bands.", "In our tests on ten oxides and oxychlorides of divalent Cu, the gap in r²SCAN with a U missed measured ones by 0.4 eV on average, and was from 1.0 too narrow to 0.4 too wide.", "With spin–orbit coupling a gap in r²SCAN+U is usually too narrow, so it needn't be nearer the real one than the gap without.", "r²SCAN+U can choose the wrong magnetic order, or give one to a crystal that really has none.", "Where Cu is beyond divalent, the gap and the moments can be false: r²SCAN with a U gave both to LaCuO₃, whose films are paramagnetic metals (Wang et al., arXiv:2504.07369, 2025)."], "caution": "Some of these results are doubtful; see the notes after them.", "values": {"formation_energy_eV_per_atom": -1.999, "energy_above_hull_meV_per_atom": 3, "band_gap_eV": 0.24, "gap_is_direct": false, "least_direct_gap_eV": 0.5, "density_g_per_cm3": 9.46, "volume_Å3_per_atom": 15.43, "magnetic_order": "antiferromagnetic", "kind_of_order_is_decided_in_this_method": true, "net_moment_μB_per_formula_unit": 0.0, "formation_energy_with_spin_orbit_eV_per_atom": -1.989, "band_gap_with_spin_orbit_eV": 0.0, "dimensions_of_bonding": 3, "is_polar": true, "nearest_neighbours_Å": {"Cu–O": 1.96, "Tl–O": 2.11, "Cm–O": 2.46, "Ra–O": 2.71}, "neighbours": {"Tl": "4 O (2 at 2.11 and 2 at 2.32 Å) [TlO₄, with angles of 95, 115 and 163°]", "Ra": "9 O at 2.71 to 3.06 Å", "Cu": "5 O (2 at 1.96, 2 at 1.98 and 1 at 2.76 Å) [CuO₄ square]", "Cm": "8 O (4 at 2.46 and 4 at 2.47 Å) [CmO₈ cube]", "O1": "2 Tl at 2.32 Å (115° apart) and 2 Ra at 2.71 Å", "O2": "1 Tl at 2.11 Å, 1 Cu at 2.76 Å and 4 Ra (2 at 2.79 and 2 at 2.88 Å)", "O3 and O4": "2 Cu at 1.96 to 1.98 Å (170 to 171° apart), 2 Cm at 2.46 to 2.47 Å and 2 Ra at 3.04 to 3.06 Å"}, "shortest_distances_of_other_pairs_Å": {"Cu–Cm": 3.23, "Cu–Cu": 3.31, "Ra–Cu": 3.53, "Tl–Ra": 3.73, "Ra–Cm": 3.83, "Tl–Tl": 3.91, "Ra–Ra": 3.91, "Cm–Cm": 3.91}, "lowest_mixture_of_other_formulas": [{"formula": "RaCmO3", "space_group": "Imma", "share_of_atoms": 0.288, "formation_energy_eV_per_atom": -3.092, "structure_is_by_analogy": true}, {"formula": "Tl2Ra2O5", "space_group": "Pnma", "share_of_atoms": 0.26, "formation_energy_eV_per_atom": -1.778, "structure_is_by_analogy": true}, {"formula": "Ra2Cu3CmO6", "space_group": "P4/mmm", "share_of_atoms": 0.231, "formation_energy_eV_per_atom": -2.052, "structure_is_by_analogy": true}, {"formula": "CuO", "space_group": "Cccm", "share_of_atoms": 0.192, "formation_energy_eV_per_atom": -0.803, "structure_is_from": "the Materials Project"}, {"formula": "Tl2O", "space_group": "R-3m", "share_of_atoms": 0.029, "formation_energy_eV_per_atom": -0.713, "structure_is_from": "the Materials Project"}], "energy_above_that_mixture_meV_per_atom": 3}, "structure": {"cell": {"a": 3.912, "b": 13.005, "c": 3.942}, "sites": [["Tl", "1a", 0, 0, 0], ["Ra", "2h", 0.5, 0.2055, 0.4357], ["Cu", "2g", 0, 0.3727, 0.9362], ["Cm", "1d", 0.5, 0.5, 0.4365], ["O", "1c", 0.5, 0, 0.3158], ["O", "2g", 0, 0.1602, 0.9196], ["O", "2g", 0, 0.3848, 0.4361], ["O", "2h", 0.5, 0.3854, 0.9372]], "relaxed_in": "r²SCAN+U (U = 3 eV on Cu)", "before_relaxation": {"source": "a guess, made by putting other elements into another crystal's structure, with its cell estimated from like compounds, by learned potentials and a fit to DFT's volumes", "space_group": "Pmm2", "cell": {"a": 3.918, "b": 12.825, "c": 3.938}, "sites": [["Tl", "1a", 0, 0, 0], ["Ra", "2h", 0.5, 0.2051, 0.4355], ["Cu", "2g", 0, 0.3641, 0.9317], ["Cm", "1d", 0.5, 0.5, 0.4317], ["O", "1c", 0.5, 0, 0.32], ["O", "2g", 0, 0.1665, 0.9238], ["O", "2g", 0, 0.3802, 0.4316], ["O", "2h", 0.5, 0.3808, 0.933]]}}, "notes_on_the_results": {"notes": ["Through its 4 O, Tl shares edges with 4 Ra, and corners with 2 Tl (Tl–O–Tl 115°), 4 Ra and 2 Cu. Through its 9 O, Ra shares faces with 4 Ra, 4 Cu and 1 Cm, edges with 2 Tl, and corners with 2 Tl, 5 Ra and 4 Cm. Through its 5 O, Cu shares faces with 4 Ra, edges with 4 Cm, and corners with 1 Tl and 4 Cu (Cu–O–Cu 170 to 171°). Through its 8 O, Cm shares faces with 2 Ra, edges with 8 Cu and 4 Cm, and corners with 8 Ra.", "The formation energy is relative to hcp Tl, bcc Ra, Cu's fitted energy, antiferromagnetic distorted double hcp Cm and O₂'s fitted energy.", "The relaxed crystal is itself among the listed phases, one built by analogy with a form of TlBa₂NdCu₂O₇.", "Occupations of the d shells' natural orbitals, out of 1 for each spin, with U = 3 eV on Cu: Cu, majority 1.00 × 3, 0.98, 0.97 and minority 1.00 × 3, 0.97, 0.45.", "The electrons with a U may settle in several states, and this is the lowest that a search found in this cell.", "With spin–orbit coupling any gap is at most 0.02 eV."]}, "run_times": {"relaxation_and_ground_state": ["r²SCAN+U single point, 7 runs (spin-polarised): from 81 s (13 atoms, 96 k-points, light settings) to 2.6 min (26 atoms, 16 k-points, light settings) on 4 vCPUs (Intel Xeon), summing to 14 min.", "r²SCAN+U single point, 16 runs (spin-polarised): from 68 s (26 atoms, 48 k-points, light settings) to 3.6 min (13 atoms, 480 k-points) on 16 vCPUs (Intel Xeon), summing to 28 min.", "r²SCAN+U relaxation, 2 runs (spin-polarised, 8 steps): 5.8 min (26 atoms, 48 k-points) and 6.6 min (13 atoms, 196 k-points) on 16 vCPUs (Intel Xeon).", "r²SCAN+U search for the lowest filling of the orbitals (26 atoms, 9 k-points, spin-polarised, light settings): 76 s on 4 vCPUs (Intel Xeon).", "r²SCAN+U single point with band energies, 3 runs (26 atoms, spin-polarised): from 84 s (32 k-points, bands at 10 k-points) to 8.4 min (100 k-points, bands at 87 k-points) on 16 vCPUs (Intel Xeon), summing to 13 min.", "r²SCAN+U+SOC single point with band energies (26 atoms, 32 k-points, bands at 10 k-points): 11 min on 16 vCPUs (Intel Xeon).", "Together these used 19 vCPU-hours."]}}